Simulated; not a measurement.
{"material": "amorphous Ta₀.₈Si₀.₂O₂.₀₆N₀.₂₃ on Si₃Ge", "family": "amorphous insulators on silicon, germanium and other cubic channels", "design": {"channel": "Si3Ge", "host": "Ta", "guest": "Si", "share": 0.2, "nitrogen": 0.1}, "what": "one cell of amorphous Ta₀.₈Si₀.₂O₂.₀₆N₀.₂₃", "formula": "Ta25N7O64Si6", "method": "Quenched from the melt with the learned potential PET-MAD, which also gave the vibrations, and relaxed with its cell in r²SCAN (our DFT code). The gap with vibrations is from one snapshot, so its difference from the gap at rest is noisy. A gap is at Γ. It passes over one filled level for every 20 anions, and up to as many empty ones that are spread over fewer than ten atoms. The optical permittivity is from r²SCAN in VASP.", "check_against_measurements": {"summary": "This method failed its check, against internal photoemission from one group on 12 channels and photoemission from seven groups on silicon. Between channels, a change in the insulator's conduction edge over the channel's valence edge was 0.68 eV off (root mean square), where 0.5 was allowed and predicting no change gives 0.70. A change of insulator was 0.69 eV off for electrons, against 0.64, and 0.87 for holes, against 0.92. Without silica, both were about twice as far off as predicting no change. Against internal photoemission, the conduction edges of insulators other than silica lay 0.5 eV too low on silicon, on average, and 0.5 eV too high on germanium. Barriers for holes were 0.7 eV too high on average, and Al₂O₃'s and HfO₂'s on silicon 0.9 to 2.3 eV too high. Nine of the alloy channels weren't compared, SiGe among them. The channel's gap, which the barrier for electrons subtracts, is unchecked, as are the density, the permittivity and the bonds.", "properties": {}}, "caveats": ["By our own rule, a cell is partly crystallised if its cations' strongest Bragg peak is over half a perfect crystal's. Glassy ones have 0.15 to 0.4 of it, and some lie between.", "The hybrid's gaps of these glasses can miss those of real films by about 2 eV either way. Silica's is 9.9 eV against a measured 8.9 (Afanas'ev and Stesmans, 2000)."], "quench_ps": 13.8, "partly_crystallised": false, "density_g_cm3": 6.472, "optical_permittivity_zz": 4.078, "gap_ev": {"r2scan": 3.546, "hse06": 4.441, "dielectric_dependent_pbe0": 5.161, "dielectric_dependent_pbe0_with_vibrations": 5.036}, "cations": {"Si": {"anions_around": 4.0, "median_bond_angstrom": 1.634}, "Ta": {"anions_around": 5.52, "median_bond_angstrom": 1.959}}, "largest_force_left_ev_angstrom": 0.059, "structure_from_learned_potential": {"lattice_angstrom": [[11.448, 0.0, 0.0], [0.0, 11.448, 0.0], [0.0, 0.0, 11.448]], "sites_fractional": [["O", 0.1581, 0.6535, 0.0919], ["O", 0.1495, 0.0599, 0.5311], ["O", 0.4718, 0.178, 0.9663], ["N", 0.901, 0.6265, 0.6648], ["Ta", 0.6395, 0.2517, 0.011], ["O", 0.0978, 0.5398, 0.808], ["N", 0.2211, 0.4472, 0.5965], ["O", 0.2616, 0.6034, 0.4167], ["O", 0.1723, 0.457, 0.2665], ["Ta", 0.3315, 0.0752, 0.4901], ["Si", 0.0542, 0.1356, 0.4587], ["Ta", 0.3782, 0.3591, 0.5895], ["O", 0.8725, 0.4902, 0.8831], ["O", 0.8851, 0.1722, 0.7806], ["Si", 0.2082, 0.853, 0.8751], ["O", 0.1678, 0.7207, 0.6084], ["O", 0.9655, 0.0955, 0.034], ["Ta", 0.7033, 0.4557, 0.83], ["O", 0.9205, 0.3905, 0.2108], ["O", 0.4743, 0.6342, 0.0246], ["O", 0.3537, 0.582, 0.2089], ["O", 0.2982, 0.1547, 0.3505], ["O", 0.8175, 0.9385, 0.8062], ["O", 0.2401, 0.7107, 0.8754], ["Ta", 0.2648, 0.3194, 0.2855], ["O", 0.6065, 0.816, 0.9779], ["Ta", 0.8524, 0.0622, 0.9032], ["Ta", 0.1975, 0.6248, 0.255], ["O", 0.5309, 0.2993, 0.5463], ["O", 0.4441, 0.9762, 0.368], ["O", 0.7038, 0.1664, 0.6052], ["O", 0.6913, 0.7658, 0.67], ["N", 0.0426, 0.8702, 0.436], ["O", 0.1058, 0.2722, 0.4465], ["Ta", 0.9581, 0.7977, 0.3252], ["Si", 0.5603, 0.6902, 0.9263], ["O", 0.5124, 0.393, 0.0101], ["Si", 0.5842, 0.1697, 0.527], ["Ta", 0.1826, 0.5709, 0.9478], ["Ta", 0.3792, 0.3144, 0.9213], ["O", 0.5051, 0.7018, 0.7975], ["O", 0.4295, 0.0393, 0.1507], ["Ta", 0.9097, 0.4733, 0.0596], ["N", 0.9139, 0.6328, 0.0904], ["O", 0.8111, 0.388, 0.7058], ["Ta", 0.8987, 0.4336, 0.3683], ["Ta", 0.9515, 0.7849, 0.0298], ["Ta", 0.9555, 0.4965, 0.7349], ["Ta", 0.2862, 0.6125, 0.57], ["O", 0.27, 0.7808, 0.2939], ["O", 0.0109, 0.352, 0.6425], ["O", 0.0266, 0.4811, 0.4613], ["O", 0.3056, 0.2083, 0.5873], ["O", 0.3776, 0.354, 0.1774], ["O", 0.2896, 0.9113, 0.5117], ["O", 0.4301, 0.5236, 0.6234], ["O", 0.6014, 0.2002, 0.1687], ["O", 0.9421, 0.1359, 0.5427], ["N", 0.4208, 0.7304, 0.5477], ["O", 0.5942, 0.5366, 0.2338], ["O", 0.3466, 0.3696, 0.4181], ["O", 0.835, 0.3245, 0.4668], ["Ta", 0.1201, 0.8794, 0.5873], ["Si", 0.1028, 0.3865, 0.5375], ["O", 0.6287, 0.6353, 0.4845], ["Ta", 0.0657, 0.0961, 0.1657], ["O", 0.484, 0.0769, 0.5653], ["O", 0.0867, 0.8509, 0.9574], ["O", 0.6518, 0.9535, 0.1787], ["O", 0.5268, 0.7601, 0.3244], ["O", 0.1735, 0.9058, 0.7485], ["O", 0.039, 0.6555, 0.3074], ["O", 0.063, 0.4556, 0.0136], ["O", 0.9643, 0.8658, 0.6483], ["O", 0.7574, 0.373, 0.0287], ["O", 0.8957, 0.7387, 0.8781], ["O", 0.0196, 0.0923, 0.3281], ["O", 0.6645, 0.5916, 0.9211], ["O", 0.2561, 0.2106, 0.9538], ["O", 0.3042, 0.4659, 0.9608], ["Ta", 0.672, 0.671, 0.3274], ["Ta", 0.8471, 0.2385, 0.6307], ["O", 0.1983, 0.0223, 0.1196], ["O", 0.7022, 0.7351, 0.1692], ["O", 0.1372, 0.2374, 0.1853], ["N", 0.3166, 0.9378, 0.9282], ["Ta", 0.3915, 0.8163, 0.3977], ["O", 0.8168, 0.8905, 0.0345], ["Ta", 0.5561, 0.063, 0.2501], ["Ta", 0.5575, 0.663, 0.6354], ["O", 0.6282, 0.3134, 0.8442], ["Si", 0.6899, 0.8475, 0.088], ["N", 0.7148, 0.1154, 0.9624], ["O", 0.9882, 0.8787, 0.1813], ["O", 0.6321, 0.523, 0.704], ["O", 0.3892, 0.3308, 0.7647], ["Ta", 0.4732, 0.5085, 0.1329], ["O", 0.7984, 0.7791, 0.3715], ["O", 0.7944, 0.5489, 0.3492], ["Ta", 0.3315, 0.066, 0.0183], ["Ta", 0.8474, 0.7809, 0.725], ["O", 0.6145, 0.135, 0.3922]]}, "structure_after_r2scan": {"lattice_angstrom": [[11.698, -0.625, -0.077], [-0.625, 11.195, 0.073], [-0.077, 0.073, 11.426]], "sites_fractional": [["O", 0.1754, 0.6377, 0.0903], ["O", 0.1393, 0.0405, 0.5252], ["O", 0.4645, 0.175, 0.9655], ["N", 0.9104, 0.6486, 0.6654], ["Ta", 0.6295, 0.2457, 0.0018], ["O", 0.0971, 0.5301, 0.8016], ["N", 0.2334, 0.4404, 0.5966], ["O", 0.2835, 0.6303, 0.4189], ["O", 0.1779, 0.4479, 0.2819], ["Ta", 0.3276, 0.0664, 0.4898], ["Si", 0.0468, 0.1237, 0.4656], ["Ta", 0.3849, 0.3563, 0.59], ["O", 0.8751, 0.5059, 0.8762], ["O", 0.8809, 0.1894, 0.7843], ["Si", 0.2031, 0.8417, 0.8736], ["O", 0.1722, 0.7009, 0.6134], ["O", 0.9699, 0.0962, 0.0359], ["Ta", 0.7064, 0.4674, 0.8266], ["O", 0.9103, 0.4016, 0.212], ["O", 0.4791, 0.6309, 0.0261], ["O", 0.3582, 0.5768, 0.2129], ["O", 0.2989, 0.1463, 0.3518], ["O", 0.8253, 0.9517, 0.8046], ["O", 0.2411, 0.7045, 0.8747], ["Ta", 0.2615, 0.3134, 0.292], ["O", 0.6116, 0.8245, 0.977], ["Ta", 0.8491, 0.0733, 0.9095], ["Ta", 0.2042, 0.6227, 0.2514], ["O", 0.5334, 0.3059, 0.5517], ["O", 0.4418, 0.9724, 0.3707], ["O", 0.701, 0.1729, 0.6004], ["O", 0.7017, 0.7834, 0.6546], ["N", 0.0357, 0.8096, 0.4371], ["O", 0.1111, 0.2648, 0.4556], ["Ta", 0.9428, 0.7592, 0.3163], ["Si", 0.5681, 0.6904, 0.9288], ["O", 0.5081, 0.3959, 0.0143], ["Si", 0.5811, 0.1779, 0.5265], ["Ta", 0.1812, 0.5562, 0.9451], ["Ta", 0.3771, 0.3145, 0.923], ["O", 0.5176, 0.7012, 0.7976], ["O", 0.4278, 0.0286, 0.1534], ["Ta", 0.9011, 0.475, 0.0576], ["N", 0.9084, 0.6397, 0.0908], ["O", 0.8087, 0.3954, 0.6985], ["Ta", 0.9181, 0.4645, 0.3645], ["Ta", 0.9394, 0.7927, 0.0222], ["Ta", 0.9527, 0.5079, 0.7262], ["Ta", 0.294, 0.6135, 0.5782], ["O", 0.2756, 0.7849, 0.2748], ["O", 0.0093, 0.3563, 0.6434], ["O", 0.0485, 0.4874, 0.4677], ["O", 0.306, 0.1968, 0.5889], ["O", 0.3685, 0.3479, 0.1765], ["O", 0.2759, 0.8957, 0.5024], ["O", 0.4362, 0.5283, 0.6267], ["O", 0.5997, 0.205, 0.1643], ["O", 0.937, 0.137, 0.5468], ["N", 0.4328, 0.744, 0.558], ["O", 0.5956, 0.5338, 0.2441], ["O", 0.354, 0.3688, 0.4217], ["O", 0.8496, 0.3481, 0.4642], ["Ta", 0.1167, 0.8586, 0.5804], ["Si", 0.1072, 0.3841, 0.5412], ["O", 0.6251, 0.6322, 0.4837], ["Ta", 0.0572, 0.0703, 0.174], ["O", 0.4779, 0.0768, 0.5643], ["O", 0.0869, 0.831, 0.9589], ["O", 0.6519, 0.9627, 0.1798], ["O", 0.5278, 0.7613, 0.3282], ["O", 0.1653, 0.8852, 0.7452], ["O", 0.0398, 0.6229, 0.2895], ["O", 0.0481, 0.4512, 0.0107], ["O", 0.9667, 0.8954, 0.6347], ["O", 0.7513, 0.3813, 0.0216], ["O", 0.876, 0.7505, 0.8748], ["O", 0.0091, 0.0723, 0.3374], ["O", 0.6652, 0.5948, 0.9234], ["O", 0.2545, 0.1998, 0.9619], ["O", 0.2968, 0.4566, 0.9543], ["Ta", 0.6679, 0.6793, 0.3318], ["Ta", 0.8508, 0.2447, 0.6278], ["O", 0.1883, 0.0114, 0.1252], ["O", 0.7001, 0.7417, 0.1678], ["O", 0.135, 0.2206, 0.2012], ["N", 0.3091, 0.9369, 0.9285], ["Ta", 0.3931, 0.8047, 0.3969], ["O", 0.8185, 0.9076, 0.0366], ["Ta", 0.5553, 0.063, 0.2503], ["Ta", 0.5627, 0.6725, 0.6361], ["O", 0.6187, 0.3204, 0.8414], ["Si", 0.6915, 0.8602, 0.091], ["N", 0.7113, 0.1191, 0.962], ["O", 0.9854, 0.8737, 0.188], ["O", 0.643, 0.5363, 0.7011], ["O", 0.3869, 0.3296, 0.7655], ["Ta", 0.4723, 0.5063, 0.1407], ["O", 0.7943, 0.8001, 0.3673], ["O", 0.8252, 0.5899, 0.3502], ["Ta", 0.3232, 0.0589, 0.0283], ["Ta", 0.8531, 0.7998, 0.7147], ["O", 0.6074, 0.1506, 0.3903]]}, "run_times": ["r²SCAN and HSE06 on the channel's crystal in our DFT code (8 atoms): 120 s on 16 vCPUs (Intel Xeon).", "melt, quench and vibrations of the glass with PET-MAD, 6 runs (102 atoms): 837 to 2,651 s each on 4 vCPUs (AMD EPYC, Intel Xeon).", "r²SCAN relaxation of the glass in our DFT code, 6 runs (102 atoms): 192 to 663 s each on 16 vCPUs (AMD EPYC, Intel Xeon).", "levels of the glass in our DFT code, once with HSE06 and twice with dielectric-dependent PBE0, 6 runs (102 atoms): 224 to 734 s each on 16 vCPUs (AMD EPYC, Intel Xeon).", "melt and quench of the insulator on the channel with PET-MAD, 10 runs (218 atoms): 1,091 to 1,811 s each on 16 vCPUs (AMD EPYC).", "r²SCAN relaxation of the stack in our DFT code, 10 runs (218 atoms): 218 to 512 s each on 16 vCPUs (AMD EPYC, Intel Xeon)."]}